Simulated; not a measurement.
{"formula": "V2Mn4Ga3C3", "space_group": "C2/c", "property": "plasma frequency and Fermi velocity", "method": {"name": "r²SCAN", "program": "The DFT code and BoltzTraP2 26.3.1", "known_error": "In our tests on 28 metals, its plasma frequencies missed the measured ones by 13% in the median and were mostly too high, most of all in the magnets Fe and FeSn, at 1.7 and 2.6 times the measured."}, "notes": ["BoltzTraP2 interpolated the bands from 8644 irreducible k-points. The sums over the Fermi surface are at 300 K, without spin–orbit coupling. The plasma frequency is Drude's, unscreened. All electrons are taken to have one mean free path λ, which isn't calculated. Correlations that make electrons heavier are left out.", "These are the figures of the magnetic order that is given, and can change much with that order.", "The remaining notes are on the crystal's structure and ground state.", "r²SCAN can give a metal moments that are too large, or that the real one lacks, and can choose the wrong order."], "structure": {"cell": {"a": 8.731, "b": 5.055, "c": 12.998, "beta": 103.06}, "sites": [["V", "8f", 0.0576, 0.0853, 0.9169], ["Mn", "8f", 0.113, 0.4193, 0.0896], ["Mn", "8f", 0.2189, 0.4147, 0.4104], ["Ga", "4e", 0, 0.5853, 0.25], ["Ga", "8f", 0.1648, 0.0819, 0.2501], ["C", "4c", 0.25, 0.25, 0], ["C", "8f", 0.0827, 0.2478, 0.5001]], "relaxed_in": "r²SCAN", "starting_structure": "a calculated one from the Open Quantum Materials Database"}, "values": {"plasma_frequency_eV": 1.73, "rms_fermi_velocity_1e5_m_per_s": 1.62, "resistivity_times_mean_free_path_1e-16_ohm_m2": 29.5, "lowest_plasma_frequency_eV": 1.18, "highest_plasma_frequency_eV": 2.02, "resistivity_times_mean_free_path_along_best_axis_1e-16_ohm_m2": 22.5, "resistivity_times_mean_free_path_along_worst_axis_1e-16_ohm_m2": 54.7}, "ground_state": {"method": "r²SCAN", "program": "dft", "energy_above_hull_meV_per_atom": 53, "magnetic_order": "antiferromagnetic"}, "notes_on_the_results": {"notes": ["The plasma frequency is 2.02 eV along b, 1.88 along a and 1.18 normal to the ab plane, with a root mean square of 1.73. On their own k-mesh, these sums have 0.51 states per eV and atom at the Fermi level.", "The resistivity times λ is 22.5 × 10⁻¹⁶ Ω m² along b, 25.6 along a and 54.7 normal to the ab plane, with a harmonic mean of 29.5."]}, "run_times": {"this_property": ["r²SCAN single point with band energies, 35 runs (24 atoms, 300 k-points, spin-polarised): from 1.9 min (bands at 320 k-points) to 5.1 min (bands at 455 k-points) on 16 vCPUs, summing to 1.9 h.", "BoltzTraP2, band interpolation and Boltzmann transport, 4 runs (24 atoms, 20 bands): from 5 s (152 irreducible k-points) to 51 s (3,044 irreducible k-points) on 4 vCPUs (AMD EPYC), summing to 68 s.", "BoltzTraP2, band interpolation and Boltzmann transport (24 atoms, 20 bands, 8,644 irreducible k-points): 3.3 min on 32 vCPUs (AMD EPYC).", "Together these used 32 vCPU-hours."]}}